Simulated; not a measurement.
{"title": "Selective deposition: Mo(CO)₆ [hexacarbonylmolybdenum] on a layer of the inhibitor Si(nPr)(OMe)₃ [trimethoxy(propyl)silane] on bare TiN(100)", "layer": {"each_molecule_binds_by": "Si(nPr)(OMe)₃ → SiC₅H₁₃O₂* + CH₃O*", "molecules_in_the_full_cell": 3, "molecules_per_nm2": 1.7, "note": "The layer is taken as given here, whether or not it would form and last at a process's temperature."}, "notation": "A star marks what is bound to the surface, and an inhibitor's group is written as its formula in square brackets.", "series": [{"series": "Selective deposition: Mo(CO)₆ [hexacarbonylmolybdenum] on a layer of Si(nPr)(OMe)₃ [trimethoxy(propyl)silane] on each surface", "what_changes": "the surface"}, {"series": "Selective deposition: each precursor on a layer of Si(nPr)(OMe)₃ [trimethoxy(propyl)silane] on bare TiN(100)", "what_changes": "the precursor"}, {"series": "Selective deposition: Mo(CO)₆ [hexacarbonylmolybdenum] on a layer of each inhibitor on bare TiN(100)", "what_changes": "the inhibitor"}], "method": {"slab": "The slab was cut from the bulk crystal, with 4 atomic layers. The lowest 2 are held at the bulk's places. Its pattern was then repeated in a wider cell. Learned potentials proposed the layer's packing. For this record DFT relaxed all but the 80 held atoms of the slab's 238 (Ti₈₀Si₃C₁₈H₄₈N₈₀O₉), in a periodic cell of 13.36 by 13.36 Å at 90° (1.78 nm²) that is 30 Å high. Those atoms and that height are the full layer's.", "dft": "Plane-wave PAW DFT, with a cutoff of 540 eV (around which the plane waves fade out), a 2×2 mesh of k-points shifted from Γ by 0.5 and 0.5 of a step, Gaussian smearing of 0.2 eV and a dipole correction. Each gas is one molecule in a box, at the same cutoff. Structures were converged on r²SCAN+rVV10's own forces, to 0.05 eV/Å, or at worst 0.1, unless a doubt says otherwise, by our optimiser, in which a learned potential only chooses the next point. Each energy is then a single point with a search for lower electronic states, magnetic ones included. The values in optB88-vdW and rev-vdW-DF2 are such single points on r²SCAN+rVV10's structures, and not those methods' own minima or saddles.", "search": "The structures were proposed by the potential PET-MAD (PET-MAD-S 1.6, learned from r²SCAN without spin), with D3(BJ) added. For binding, the whole precursor was dropped on the layer from up to 40 starts, and the lowest were briefly annealed with the layer. A reaction's own start counts as bound too, unless the potential's way in to it has a hump that would hinder it. A lower start behind such a hump is noted, or listed as a reaction if it binds by over 1.8 eV. Each search's energies count from the lowest, in DFT, of a few forms of the layer alone, among them any lower one that it had itself made. These reactions were searched, unless a note says otherwise: the sort that is fastest on the clean face and up to two others, at the roomiest places that the layer leaves, and the likeliest of a few sorts of attack on the inhibitor. For each, the precursor was lowered into the layer from up to 40 starts, held with its bonds half made, and annealed. The lowest structures were climbed to saddles, or scanned along those bonds. Where the top was low, the precursor was also drawn back out by stages, to look for a higher point on its way in. DFT then converged the best path's top and its products, but didn't follow the path between them. A saddle has a negative curvature in DFT along the reacting bonds, and may have soft unstable motions besides. Where none was reached, the top is a structure that springs held, without the springs' energy, which can lie above or below the true saddle. Where the way in has a top too, the values are for the one whose free energy at 500 K is estimated to be higher, and each rate takes whichever is higher by its own method and temperature. A second learned potential also annealed some of the best structures, and its structure is used where DFT found that clearly lower. A lower pose or path, or another reaction altogether, may exist.", "warnings": "The optimiser's points go through the program's interface for dynamics, which can warn of a trajectory's energy whenever the search jumps to an unrelated structure. A real change of electronic state at a given structure shows against its single point, and is then listed as a doubt.", "states": "All of these are r²SCAN+rVV10's, unless a key names another method. An atom's number is its place in the cell, and a bonded neighbour is any atom within about 1.3 times the sum of the covalent radii, which at a saddle can be a mere contact. Energies count from the surface before the step, with any arriving gas far away. Atoms' moments are Hirshfeld's. The dipole is the whole cell's, and is positive where its positive end is on top. The room above a site is the mean distance to the inhibitors' nearest heavy atom from points 1.5, 3 and 4.5 Å above it, each counted up to 6 Å. Positions are those of the precursor and the atoms that hold it, with the vacuum along +z.", "rates": "Rates are by transition-state theory, from each named method's energies on r²SCAN+rVV10's structures, with a value for each temperature. The spread is the range of the methods' logarithms. rev-vdW-DF2 and optB88-vdW are close kin, so their agreement shows little. Gases are ideal, with their translation, rigid rotation, symmetry number and spin. Estimated vibrations come from a rule of ours, which turns a gas's rigid motions into soft vibrations and is fitted to calculated ones, so their prefactors are only typical ones. On 919 calculated states, most of them outside that fit, it misses the free energy's thermal part by 12% on average (about 13-fold in a rate at 280 °C), and by far more with bulky ligands, so it's shifted to match a like calculated state where there is one. For a bulky precursor that is bonded or reacting on an insulator's layer, that shift instead comes from fits of ours to how tightly its structure is held, made on about 4,000 calculated states. With each face left out in turn, they miss those states' thermal part by 5% on average (about threefold in a rate at 250 °C). They're less sure in the most crowded states, and at a top that is no saddle. On a conductor's layer the same fits are used, and are less sure, since they were made on insulators. They're corrected there by half of their mean miss on the clean face, for that precursor or else for others. Every site is taken to cover 0.2 nm², to match the calculated one, to ignore its neighbours and to trap each molecule that strikes it while it's empty. Desorption follows from that by detailed balance. “At once” marks a constant over kT/h, about 10¹³ s⁻¹, where this theory fails and no spread is given. A reaction's rate is how fast an unreacted site is converted for good, if that were its only reaction. A product can fall back until its by-product leaves, or until a further step uses it up, which is assumed to take a second. Only the time that a site spends unreacted is counted, so a rate can exceed that step's. A reaction with no barrier, whose product lies below the bound molecule, is taken straight from the gas, with no wait as that molecule, so its rate is an upper limit. The rate includes the wait for a molecule, so it can't exceed the collisions, and methods that all reach that limit may still differ on the barrier. Tunnelling, other conformers and a weakly bound molecule's free gliding are left out, so the spread isn't the whole error. These are single steps on an ideal face, and not rates of growth. An unbonded top on the way in has a loose molecule's estimate, plus 0.14 eV at 500 K, which is the mean excess of six such tops' own vibrations on oxides."}, "known_errors": ["A second check judged r²SCAN+rVV10's mean errors by pass marks that we fixed beforehand. Its measurements are mostly of small molecules, and its desorptions mostly of weakly bound ones, near 200 K. The 55 free-energy barriers to desorption from metals were 22% off, mostly too high, which passes, but is no better than guessing one value for all (rev-vdW-DF2 was 30% off, mostly too low, and misses). Without Au and Ag r²SCAN+rVV10's error is 32%, which would miss. The 31 on bare oxides and graphite were 18% off, which passes (rev-vdW-DF2 was 29% off, and misses). The 20 prefactors of desorption were 1.5 decades off, mostly too high, which only just passes, but is no better than guessing one value for all. The 16 free-energy barriers to a first reaction on metals were 26% off, mostly too low, which misses (rev-vdW-DF2 was 26% off, mostly too low, and misses). The 14 free-energy barriers to a layer's decomposition on metals were 51% off, mostly too high, which misses, and is no better than guessing one value for all (rev-vdW-DF2 was 50% off, and misses). The worst was four times too high, in a perfect layer that left its fragments no free site, and 3 more layers gave no value. The 10 chances that a precursor reacts at a collision were 4.2 decades off, too high in 8, which misses, and is no better than guessing one value for all (rev-vdW-DF2 was 4.0 decades off, too high in 8, and misses). About half of those references are our estimates from the dose that saturates a face, whereas the calculation is for its best site. The 12 chances that H₂ or CH₄ reacts at a collision with a metal were 1.6 decades off, too high in 12, which passes (rev-vdW-DF2 was 1.0 decades off, too high in 10, and passes). The 43 full layers' densities were 27% off, which misses. On metals the outcome was right for 42 of 43 molecules that react on heating, and 18 of 27 that leave whole, which misses. Another 5 of its slowest cases hadn't ended. No rate was checked for a precursor of Mo, Ru or Hf, on a native oxide, or for any precursor on a layer.", "The layer is one packing in a small periodic cell, on an ideal slab, and a missing molecule repeats in every cell. A real layer has a range of gaps, and boundaries and dirt, and can spread aside to make room. A co-reactant can also change it, as by hydrolysing a silane's remaining ligands. So these numbers don't say whether a real film grows. No barrier in a layer has been checked against a measurement.", "Forty cases on layers were searched again, from another seed and with twice the effort. In r²SCAN+rVV10, 76 bound states moved by 0.06 eV on average (5% of the binding), and three were lower by 0.2 to 0.9 eV. 126 reactions' tops moved by 0.15 eV (13% of their mean distance from the gas's level): 12 were lower by 0.2 to 1.3 eV, and 14 higher by 0.2 to 1.0. Both searches share their potentials and their rules for sites, and can miss the same path.", "Outside the rates, energies are electronic ones, extrapolated to no smearing, with no zero-point, thermal or entropy terms and no spin–orbit coupling. They hold for this slab and coverage, and the slab's size wasn't varied for this case.", "These are calculated steps on ideal slabs, and no forecast of whether or where a film grows, even where the methods agree. A rule that we built on such steps called 22 of 50 published cases of selective deposition rightly (44%), where always saying “no selectivity” gets 25."], "on_the_layer_with_one_molecule_missing": {"the_layer_alone": {"room_above_the_roomiest_site_Å": 4.1, "work_function_eV": 2.06, "dipole_e_Å": 0.47}, "reactions": [{"sort": "scission of its Mo–CO bond", "equation": "Mo(CO)₆ → Mo(CO)₅* + CO*", "outcome": "Its products didn't keep their bonds as DFT relaxed them."}, {"sort": "an attack at a lone pair of the inhibitor's O", "equation": "[CH₃O]* + Mo(CO)₆ → [CH₃O]Mo(CO)₅* + CO, where the product has changes beyond this equation (with all the products on the surface, 1 C–C bond formed)", "outcome": "No barrier to the change of bonds was calculated, since in the learned potential this path's top lay over 0.4 eV under the gas, and the precursor didn't stay whole at its start.", "doubts": ["Some of these results are doubtful; see the notes after them."], "values": [{"quantity": "reaction energy with all the products on the surface, from the layer and the gas apart", "eV": {"r²SCAN+rVV10": -1.74, "optB88-vdW": -1.4, "rev-vdW-DF2": -1.1}, "agreement": "The slab's 3 methods with dispersion agree on the sign, and span 0.64 eV, or 37% of r²SCAN+rVV10's value."}, {"quantity": "reaction energy with its last product in the gas, from the layer and the gas apart", "eV": {"r²SCAN+rVV10": -0.44, "optB88-vdW": -0.32, "rev-vdW-DF2": -0.04}, "agreement": "The slab's 3 methods with dispersion agree on the sign, and span 0.40 eV, or 91% of r²SCAN+rVV10's value."}], "states": [{"state": "the products on the surface", "energy_eV": -1.74, "lengths_Å": {"Mo213–O183": 2.39, "Mo213–C214": 2.87}, "height_of_its_Mo_above_the_undisturbed_layer's_highest_heavy_atom_Å": -0.8, "bonded_neighbours_Å": {"O183": "C182 1.41, Ti132 2.01, Mo213 2.39", "Mo213": "C224 1.94, C216 1.95, C220 1.98, C222 2.07, C218 2.35, O183 2.39", "C214": "O215 1.21, C218 1.31"}, "bader_charges_e": {"O183": -1.2, "Mo213": 1.5, "C214": 0.55}, "work_function_eV": 3.43, "dipole_e_Å": -0.9}, {"state": "the surface without what leaves", "energy_eV": -0.44, "lengths_Å": {"Mo213–O183": 2.35}, "height_of_its_Mo_above_the_undisturbed_layer's_highest_heavy_atom_Å": -1.1, "bonded_neighbours_Å": {"O183": "C182 1.41, Ti132 2.04, Mo213 2.35"}, "bader_charges_e": {"O183": -1.21, "Mo213": 1.49}, "work_function_eV": 3.12, "dipole_e_Å": -0.59}], "notes_on_the_results": {"doubts": ["Bonds that the equation doesn't show have changed in the products on the surface (C214–C218 formed), and its energy includes that."]}}], "not_searched": ["The clean face's reaction Mo(CO)₆ → MoC₆O₆*, with new covalent bonds wasn't searched here."], "rates": {"celsius": [150, 250, 350], "gas_pressure_Pa": 10, "log10_collisions_with_a_site_per_second": [4.2, 4.2, 4.1], "the_whole_molecule": {"vibrations": "estimated", "entropy_of_adsorption_J_per_mol_K_at_250_C_and_1_bar": -187, "log10_share_of_sites_taken_if_it_did_not_react": {"r²SCAN+rVV10": [-0.9, -3.4, -5.0], "rev-vdW-DF2": [-4.8, -6.5, -7.7], "optB88-vdW": [-0.8, -3.3, -4.9], "spread": [4.0, 3.2, 2.8]}}, "reactions": [{"equation": "[CH₃O]* + Mo(CO)₆ → [CH₃O]Mo(CO)₅* + CO, where the inhibitor's group is in square brackets, and the product has changes beyond this equation (with all the products on the surface, 1 C–C bond formed)", "note": "No barrier was found on the path to its product, so its rate is an upper limit.", "vibrations": "estimated", "desorption_of_its_by_product": {"log10_prefactor_per_second_at_250_C": 15.9, "arrhenius_activation_energy_eV_at_250_C": {"r²SCAN+rVV10": 1.19, "rev-vdW-DF2": 0.95, "optB88-vdW": 0.97}, "log10_rate_constant_per_second": {"r²SCAN+rVV10": [1.7, 4.4, 6.2], "rev-vdW-DF2": [4.5, 6.7, 8.2], "optB88-vdW": [4.3, 6.5, 8.0], "spread": [2.8, 2.3, 2.0]}}, "log10_chance_that_a_colliding_molecule_reacts_before_it_leaves": {"r²SCAN+rVV10": [0.0, -0.1, -0.4], "rev-vdW-DF2": [-3.2, -3.3, -3.4], "optB88-vdW": [-0.2, -0.7, -1.1], "spread": [3.2, 3.2, 3.0]}, "log10_rate_per_site_per_second": {"r²SCAN+rVV10": [4.2, 4.0, 3.7], "rev-vdW-DF2": [1.0, 0.8, 0.7], "optB88-vdW": [4.0, 3.5, 3.0], "spread": [3.2, 3.2, 3.0]}}]}}, "run_times": ["annealing of the layer with the learned potential PET-MAD and D3(BJ), 2 runs (212 to 238 atoms): 509 to 631 s each on 16 vCPUs (Intel Xeon).", "search for the precursor's poses on the layer with the learned potential PET-MAD and D3(BJ), 2 runs (225 to 251 atoms): 1,027 to 2,018 s each on 16 vCPUs (AMD EPYC).", "search for the precursor's reaction in the layer with the learned potential PET-MAD and D3(BJ), 5 runs (225 to 251 atoms): 3,496 to 7,120 s each on 16 vCPUs (AMD EPYC, Intel Xeon).", "r²SCAN+rVV10 relaxation of a molecule in the DFT code, with the learned potential PET-MAD choosing the steps, 2 runs (2 to 13 atoms): 14 to 85 s each on 8 vCPUs (AMD EPYC).", "r²SCAN+rVV10 single point of a molecule in the DFT code, with a search for lower electronic states, 2 runs (2 to 13 atoms): 18 to 46 s each on 8 vCPUs (AMD EPYC).", "r²SCAN+rVV10 relaxation, with the learned potential PET-MAD choosing the steps, 7 runs (249 to 251 atoms): 211 to 2,378 s each on 32 vCPUs (AMD EPYC, Intel Xeon).", "anneals by molecular dynamics, and relaxations with a learned potential, and not DFT, 5 runs (225 to 251 atoms): 155 to 211 s each on one shared H100.", "r²SCAN+rVV10 relaxation, with the learned potential PET-MAD choosing the steps, 10 runs (212 to 238 atoms): 87 to 5,831 s each on 16 vCPUs (AMD EPYC, Intel Xeon).", "a run of the DFT code that needed more memory, 17 runs (212 to 238 atoms): 324 to 2,140 s each on 16 vCPUs (AMD EPYC, Intel Xeon).", "r²SCAN+rVV10 single point, with a search for lower electronic states, 15 runs (212 to 251 atoms): 647 to 4,425 s each on 32 vCPUs (AMD EPYC, Intel Xeon).", "r²SCAN+rVV10 search for a saddle in the DFT code, with the learned potential PET-MAD choosing the steps, 5 runs (251 atoms): 721 to 8,157 s each on 32 vCPUs (AMD EPYC, Intel Xeon).", "rev-vdW-DF2 single point, with a search for lower electronic states, 12 runs (223 to 251 atoms): 313 to 1,152 s each on 32 vCPUs (AMD EPYC, Intel Xeon).", "optB88-vdW single point, with a search for lower electronic states, 12 runs (223 to 251 atoms): 325 to 1,294 s each on 32 vCPUs (AMD EPYC, Intel Xeon).", "rev-vdW-DF2 single point of a molecule in the DFT code, with a search for lower electronic states, 2 runs (2 to 13 atoms): 12 to 25 s each on 8 vCPUs (AMD EPYC).", "optB88-vdW single point of a molecule in the DFT code, with a search for lower electronic states, 2 runs (2 to 13 atoms): 10 to 25 s each on 8 vCPUs (AMD EPYC).", "r²SCAN+rVV10 held relaxation, with the learned potential PET-MAD choosing the steps (225 atoms): 2,770 s on 16 vCPUs (Intel Xeon).", "rev-vdW-DF2 single point, with a search for lower electronic states (212 atoms): 675 s on 16 vCPUs (AMD EPYC).", "optB88-vdW single point, with a search for lower electronic states (212 atoms): 630 s on 16 vCPUs (AMD EPYC)."]}